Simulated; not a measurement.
{"formula": "C15H7N3S2", "space_group": "P2_1/m", "property": "spin–orbit splittings at the band edges", "method": {"name": "r²SCAN with spin–orbit coupling", "program": "dft", "known_error": "In our tests on 11 semiconductors with no atom heavier than tellurium, r²SCAN's split-off energies were typically 5% under the measured ones (in Carrier and Wei, arXiv:cond-mat/0403409), while its gaps are usually too narrow, and its spin splittings have had only one test against measurement (Sakano et al., arXiv:1205.3005)."}, "notes": ["The bands, and so the gap, were made self-consistent with spin–orbit coupling, with no atom moved.", "The crystal has an inversion, which with time reversal keeps every level twofold, so no band's spins are split.", "Coordinates of k are in the reciprocal axes of the conventional cell."], "caution": "The crystal's structure or ground state is in some doubt; see the notes after the results.", "structure": {"cell": {"a": 10.231, "b": 6.633, "c": 10.536, "beta": 113.03}, "sites": [["C", "2e", 0.0126, 0.25, 0.3985], ["C", "2e", 0.0141, 0.25, 0.8583], ["C", "2e", 0.0657, 0.25, 0.6395], ["C", "2e", 0.1198, 0.25, 0.534], ["C", "2e", 0.2397, 0.25, 0.3053], ["C", "2e", 0.2644, 0.25, 0.554], ["C", "2e", 0.3164, 0.25, 0.4497], ["C", "2e", 0.3783, 0.25, 0.695], ["C", "2e", 0.465, 0.25, 0.4878], ["C", "2e", 0.6167, 0.25, 0.9422], ["C", "2e", 0.8858, 0.25, 0.754], ["C", "4f", 0.4435, 0.5687, 0.1197], ["C", "4f", 0.4375, 0.0677, 0.7572], ["H", "2e", 0.0363, 0.25, 0.9676], ["H", "2e", 0.7098, 0.25, 0.0384], ["H", "2e", 0.7843, 0.25, 0.7633], ["H", "4f", 0.3969, 0.0728, 0.0722], ["H", "4f", 0.3915, 0.5728, 0.707], ["N", "2e", 0.1895, 0.25, 0.1858], ["N", "2e", 0.5865, 0.25, 0.5165], ["N", "2e", 0.9185, 0.25, 0.2917], ["S", "2e", 0.1593, 0.25, 0.8142], ["S", "2e", 0.8846, 0.25, 0.5908]], "relaxed_in": "r²SCAN+rVV10", "starting_structure": "a measured one from the Crystallography Open Database"}, "values": {"r²SCAN_gap_without_the_coupling_eV": 1.91, "r²SCAN_gap_with_the_coupling_eV": 1.91, "valence_top_at": "near k = (0.5, 0, −0.08)", "conduction_bottom_at": "near k = (0.25, 0, 0.08)", "valence_spin_splitting_meV": 0, "valence_spin_splitting_coefficient_α_eV_Å": 0, "conduction_spin_splitting_meV": 0, "conduction_spin_splitting_coefficient_α_eV_Å": 0}, "ground_state": {"method": "r²SCAN+rVV10", "program": "dft", "energy_above_hull_meV_per_atom": 361, "magnetic_order": "none"}, "notes_on_the_results": {"notes": ["Without the coupling, neither edge is a threefold level that lies clear of the other bands, so no split-off energy is given.", "The remaining notes are on the crystal's structure and ground state.", "Its volume ends 6% smaller than in the measured structure from which it began. The calculation leaves out thermal and zero-point expansion.", "In our tests on crystals of molecules, so narrow a gap in r²SCAN+rVV10 was typically 25 to 40% narrower than HSE06's, which may itself be too narrow."]}, "run_times": {"this_property": ["r²SCAN single point, 2 runs (54 atoms): 5 s (18 k-points) and 17 s (60 k-points) on 16 vCPUs.", "r²SCAN single point with band energies, 3 runs (54 atoms, 18 k-points): from 7 s (bands at 17 k-points) to 21 s (bands at 47 k-points) on 16 vCPUs, summing to 40 s.", "r²SCAN+SOC single point with band energies (54 atoms, 18 k-points, with a search for the band edges over many further k-points): 29 s on 16 vCPUs (AMD EPYC).", "Together these used 24 vCPU-minutes."]}}